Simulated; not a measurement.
{"formula": "LuNbO4", "space_group": "C2/c", "property": "point defect", "of": {"defect": "interstitial H"}, "method": {"name": "HSE06 supercell at one k-point, with the atoms held where r²SCAN left them after a search in PBEsol, and corrected for its size", "program": "VASP 6.6.1, with our DFT code for the band gap and the permittivities, and pydefect 0.10.1 for the correction", "known_error": "Hydrogen's levels were 0.09 eV from measured ones on average in eight semiconductors, though in wide gaps it came out deep where a shallow state is also seen."}, "notes": ["Charges from +1 to −1 were calculated, in a supercell of 60 atoms whose images lie 9.7 Å apart. There, at one mean-value k-point, away from Γ, VASP relaxed twelve defect structures with PBEsol, and then, with r²SCAN, the best at each charge that the defect held. A relaxation stops, often at its first step in the second functional, once it is predicted to gain under 4 meV more in the first or 8 meV in the second, and that gain is counted. One that runs out of steps may have up to 50 meV left. The size correction (after Kumagai and Oba) uses a static permittivity of 14 to 30 by axis.", "Only its likeliest places were calculated, so a lower one may have been missed. Only the nearest neighbours are listed, so longer bonds may be left out.", "The remaining notes are on the crystal's structure and ground state.", "In a wide-gap oxide of Ti, V, Nb, Ta, Mo or W, the gap in r²SCAN is typically 0 to 15% below the measured edge of absorption, by our tests."], "caution": "Some of these results are doubtful; see the notes after them.", "structure": {"cell": {"a": 7.014, "b": 10.833, "c": 5.054, "beta": 132.17}, "sites": [["Lu", "4e", 0, 0.1282, 0.25], ["Nb", "4e", 0, 0.6097, 0.25], ["O", "8f", 0.1651, 0.2881, 0.6631], ["O", "8f", 0.2499, 0.0324, 0.793]], "relaxed_in": "r²SCAN", "starting_structure": "a calculated one from the Materials Project"}, "values": {"host_band_gap_eV": 5.23, "stable_charges": [1, 0, -1], "transition_levels": [{"charges": "+1/0", "above_valence_band_eV": 4.05, "below_conduction_band_eV": 1.17}, {"charges": "0/-1", "above_valence_band_eV": 4.06, "below_conduction_band_eV": 1.17}]}, "ground_state": {"method": "r²SCAN", "program": "our DFT code", "energy_above_hull_meV_per_atom": 0, "magnetic_order": "none"}, "notes_on_the_results": {"notes": ["VASP then ran HSE06 on three of the defect's structures and on the perfect cell, with the atoms held. Those are the states that were stable in r²SCAN or might become so, and the hybrid hasn't tested any other charge. The valence-band top is the perfect cell's highest level, moved by r²SCAN's step from its k-point to the true top, and the gap of 5.2 eV is HSE06's by our DFT code.", "As the Fermi level rises through the gap, the defect's charge goes from +1 to 0, then −1. (+1/0) lies 4.05 eV above the valence-band top and 1.17 eV below the conduction-band bottom. (0/−1) lies 4.06 eV above the valence-band top and 1.17 eV below the conduction-band bottom.", "Counting from the valence-band top, the study from r²SCAN's energies, in the same gap, has (+1/−1) at 3.95 eV.", "At a charge of +1, it has 1 O at 0.99 Å. At a charge of 0, with one unpaired electron and 89% of the atoms' spin on one Nb, it has 1 O at 0.98 Å. At a charge of −1, it has 1 Nb at 1.80 Å, 2 O at 2.09 to 2.13 Å and 1 Lu at 2.15 Å.", "The charge 0 is stable by only 0.01 eV, which is within this method's error, so it may not be stable at all. In such a compound of Nb, HSE06's gap may be too wide as well as too narrow, and the levels' depths err with it."]}, "run_times": {"this_property": ["Our DFT code, r²SCAN single point (12 atoms, 75 k-points): 7 s on 4 vCPUs (AMD EPYC).", "Our DFT code, HSE06 single point with band energies (12 atoms, 45 k-points, bands at 6 k-points): 54 s on 16 vCPUs (AMD EPYC).", "Our DFT code, r²SCAN single point with band energies (12 atoms, 128 k-points, bands at 4 k-points): 8 s on 4 vCPUs (AMD EPYC).", "Our DFT code, r²SCAN DFPT Γ-point phonons, permittivity and Born charges with their ground state (12 atoms, 75 k-points, further k-points of its own for the field's response): 22 s on 16 vCPUs (AMD EPYC).", "pydefect, finite-size charge corrections, 14 runs: 2 to 4 s each on 4 vCPUs, summing to 39 s.", "Its runs, timed or not, include those on the perfect crystal, and the semilocal search for the defect's structures."]}}